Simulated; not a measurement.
{"formula": "Fr5OsO6", "space_group": "C2/m", "property": "electric field gradients and quadrupole couplings", "method": {"name": "r²SCAN", "program": "dft", "known_error": "These runs use the DFT code's usual PAW data, as the ground state did."}, "notes": ["The gradients are for atoms at rest. Vzz is the tensor's principal value of largest size. A coupling is the size of eQVzz/h, for the isotope's tabulated quadrupole moment Q (Stone, IAEA, INDC(NDS)-0833, 2021). A site's number counts its element's sites in the structure's order.", "Spin–orbit coupling is left out, which can move the gradients at and beside Os. In our tests it moved some heavy elements' by next to nothing, and Bi's in Bi₂Se₃ by over half.", "The gradient at Os depends on how its open d shell is filled, which spin–orbit coupling, left out here, can change. In our tests on four salts of Fe with nearly degenerate d orbitals, the splittings were mostly 1.6 to 3 times too large.", "The remaining notes are on the crystal's structure and ground state.", "Nearly all the compounds of Fr from which the hull is built are copies of like elements' compounds, so a missing competing phase is likelier than usual.", "The magnetic orders were compared without spin–orbit coupling, which is strong on Os, and can change which is lowest.", "r²SCAN can choose the wrong magnetic order, or give one to a crystal that really has none."], "caution": "Some of these results are doubtful; see the notes after them.", "structure": {"cell": {"a": 7.086, "b": 12.4, "c": 6.827, "beta": 109.81}, "sites": [["Fr", "2a", 0, 0, 0], ["Fr", "4g", 0, 0.34, 0], ["Fr", "4h", 0, 0.1679, 0.5], ["Os", "2d", 0, 0.5, 0.5], ["O", "4i", 0.3376, 0, 0.6796], ["O", "8j", 0.1666, 0.3922, 0.6692]], "relaxed_in": "r²SCAN", "starting_structure": "a guess, made by putting other elements into another crystal's structure, with its cell estimated from like compounds, by learned potentials and a fit to DFT's volumes"}, "values": {"sites": {"Fr1": {"Vzz_1e21_V_per_m2": -62.9, "asymmetry": 0.19}, "Fr2": {"Vzz_1e21_V_per_m2": -41.2, "asymmetry": 0.34}, "Fr3": {"Vzz_1e21_V_per_m2": 44.4, "asymmetry": 0.06}, "Os": {"Vzz_1e21_V_per_m2": 14.2, "asymmetry": 0.5, "Vzz_axis": "towards a neighbouring O", "isotope": "189Os", "quadrupole_coupling_size_MHz": 294, "highest_NQR_line_MHz": 153}, "O1": {"Vzz_1e21_V_per_m2": 5.91, "asymmetry": 0.78, "isotope": "17O", "quadrupole_coupling_size_MHz": 3.66, "highest_NQR_line_MHz": 1.0}, "O2": {"Vzz_1e21_V_per_m2": 5.14, "asymmetry": 0.9, "isotope": "17O", "quadrupole_coupling_size_MHz": 3.18, "highest_NQR_line_MHz": 0.856}}}, "ground_state": {"method": "r²SCAN", "program": "dft", "energy_above_hull_meV_per_atom": 11, "magnetic_order": "ferromagnetic"}, "notes_on_the_results": {"notes": ["By Löwdin's projections in the DFT code, Os's d orbitals hold 5.50 electrons, and dxy + dx²−y² − (dxz + dyz)/2 − dz² is +0.36, with z along the axis of Vzz. These counts move charge from anions to cations, so they compare only between sites with like neighbours, and to about 0.03 electron. A positive imbalance makes Vzz more positive, but uneven p orbitals, which aren't counted, often outweigh it.", "We haven't compared a gradient at Fr1, Fr2, Fr3 and Os with measurement, so the known error doesn't cover it.", "The gradients are those of the magnetic state, whose order, uneven filling of the orbitals or slight distortion can give a site a gradient or an asymmetry that the structure's symmetry forbids. Where it makes a site's atoms differ, the largest is given. Vzz runs from +2.13 to +5.14 at O2. An NQR line leaves out the hyperfine field of that order, which would split it.", "Where the asymmetry is near 1, Vzz's sign and axis say little.", "The remaining notes are on the crystal's structure and ground state.", "A distortion to a lower symmetry strains the crystal by up to 0.6% and shifts atoms by up to 0.02 Å, which is averaged out in the structure that is given.", "Without a U, the gap in r²SCAN of a compound with moments on an open d shell can be several times too narrow."]}, "run_times": {"this_property": ["r²SCAN single point with electric field gradients (24 atoms, 160 k-points, spin-polarised): 2.5 min on 16 vCPUs (Intel Xeon).", "r²SCAN single point (24 atoms, 160 k-points, spin-polarised): 9.3 min on 16 vCPUs (Intel Xeon).", "Together these used 3.1 vCPU-hours."]}}